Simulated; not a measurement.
{"formula": "PaAs2", "space_group": "P4/nmm", "property": "electric field gradients and quadrupole couplings", "method": {"name": "r²SCAN", "program": "dft", "known_error": "In our tests on 74 crystals, 83 quadrupole couplings of various elements lay typically 10% from the measured ones, and within 25% four times in five, though small ones can be far off."}, "notes": ["The gradients are for atoms at rest. Vzz is the tensor's principal value of largest size. A coupling is the size of eQVzz/h, for the isotope's tabulated quadrupole moment Q (Stone, IAEA, INDC(NDS)-0833, 2021). A site's number counts its element's sites in the structure's order.", "Spin–orbit coupling is left out, which can move the gradients at and beside Pa. In our tests it moved some heavy elements' by next to nothing, and Bi's in Bi₂Se₃ by over half.", "The remaining notes are on the crystal's structure and ground state.", "Few compounds of Pa have been made, so a missing competing phase is likelier than usual.", "DFT can miss strong correlation in the 5f bands of protactinium, so the real states at the Fermi level may be quite different."], "structure": {"origin_choice": 2, "cell": {"a": 4.007, "c": 8.165}, "sites": [["Pa", "2c", 0.25, 0.25, 0.2785], ["As", "2a", 0.75, 0.25, 0], ["As", "2c", 0.25, 0.25, 0.6385]], "relaxed_in": "r²SCAN", "starting_structure": "a calculated one from the Materials Project"}, "values": {"sites": {"Pa": {"Vzz_1e21_V_per_m2": null}, "As1": {"Vzz_1e21_V_per_m2": -21.2, "asymmetry": 0.0, "Vzz_axis": "along c", "isotope": "75As", "quadrupole_coupling_size_MHz": 159, "highest_NQR_line_MHz": 79.7}, "As2": {"Vzz_1e21_V_per_m2": 2.94, "asymmetry": 0.0, "Vzz_axis": "along c (towards a neighbouring Pa)", "isotope": "75As", "quadrupole_coupling_size_MHz": 22.1, "highest_NQR_line_MHz": 11.1}}}, "ground_state": {"method": "r²SCAN", "program": "dft", "energy_above_hull_meV_per_atom": 0, "magnetic_order": "none"}, "notes_on_the_results": {"notes": ["In 10²¹ V/m², Vzz comes out as +2.9 (asymmetry 0.00) at Pa. That isn't given as a value, since the f shell may be partly filled, and this calculation can't be relied on for which of its orbitals are filled.", "By Löwdin's projections, As1's p orbital along the axis of Vzz holds 1.26 electrons, and the two across it 1.02 each on average; As2's p orbital along the axis of Vzz holds 1.16 electrons, and the two across it 1.18 each on average. These counts move charge from anions to cations, so they compare only between sites with like neighbours, and to about 0.03 electron. In our tests such counts followed large changes of a gradient, but not always those of about 10%."]}, "run_times": {"this_property": ["r²SCAN single point with electric field gradients (6 atoms, 2,800 k-points): 17 s on 16 vCPUs (AMD EPYC).", "r²SCAN single point with electric field gradients (6 atoms, 1,440 k-points): 38 s on 4 vCPUs (AMD EPYC).", "r²SCAN single point (6 atoms, 648 k-points): 24 s on 4 vCPUs (AMD EPYC).", "Together these used 8.7 vCPU-minutes."]}}